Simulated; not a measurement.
{"formula": "SmCoO3", "space_group": "Pnma", "property": "refractive index and optical absorption", "method": {"name": "r²SCAN+U by independent particles, moved to HSE06's gap, without excitons, local fields, phonons or spin–orbit coupling", "program": "our DFT code"}, "notes": ["The 4f electrons of Sm are held in the core, so every transition from or to them is missing, and the real crystal can absorb light below these onsets.", "The onsets share the error of HSE06's gap. In our tests on eight compounds of Cr, Fe, Co or Ni without moments, HSE06's gap was always wider than the measured one, by 0.5 to 2.3 eV, about as much as it lay above plain r²SCAN's.", "Coordinates of k are in the reciprocal axes of the conventional cell.", "The remaining notes are on the crystal's structure and ground state.", "Sm is calculated as trivalent, with its 4f electrons held in the core, so their moment and levels are left out. Its PAW file is pslibrary's, regenerated with an added f projector that was set by agreement with VASP.", "Sm's empty 4f level may really lie below the conduction band, and narrow the gap.", "In a compound of low-spin Fe, Co or Ni without moments, the gap in r²SCAN+U can be too wide as well as too narrow."], "caution": "Some of these results are doubtful; see the notes after them.", "structure": {"cell": {"a": 5.359, "b": 7.49, "c": 5.271}, "sites": [["Sm", "4c", 0.0505, 0.25, 0.4888], ["Co", "4a", 0, 0, 0], ["O", "4c", 0.4858, 0.25, 0.5797], ["O", "8d", 0.2094, 0.5421, 0.7082]], "relaxed_in": "r²SCAN+U (U = 2.3 eV on Co)", "starting_structure": "a measured one from the Crystallography Open Database"}, "values": {"refractive_index_at_long_wavelengths": 2.39, "electronic_permittivity": 5.69, "refractive_index_at_589_nm": 2.53, "refractive_index_at_589_nm_by_polarisation": {"along a": 2.54, "along b": 2.51, "along c": 2.54}, "birefringence_at_long_wavelengths": 0.03, "birefringence_at_589_nm": 0.038, "abbe_number": 11, "onset_of_direct_absorption_at_1_per_μm_eV": 3.11, "onset_above_band_gap_eV": 0.09, "onset_of_direct_absorption_at_10_per_μm_eV": 3.33, "direct_absorption_at_589_nm_per_μm": 0, "efficiency_of_an_ideal_solar_cell_0.5_μm_thick_by_direct_absorption_percent": 3.5}, "ground_state": {"method": "r²SCAN+U", "program": "our DFT code", "energy_above_hull_meV_per_atom": 0, "magnetic_order_without_4f_moments": "none"}, "notes_on_the_results": {"notes": ["The shift to HSE06's gap, of 1.24 eV, is probably set by d or f levels. It would then be false for the other transitions, and this spectrum far from the real one.", "Every transition is moved up by 1.24 eV, which makes the least direct gap 3.03 eV, as in HSE06. That is also its band gap.", "The transition across r²SCAN+U's least direct gap, at a point near k = (0, 0.08, 0), is weak: its Kane energy 2|p|²/m is 0.01 eV, as a mean over polarisations (0.00 along a, 0.00 along b and 0.03 along c). The first transition at that point whose mean Kane energy is 1 eV or more lies 0.65 eV higher.", "The polarisations' onsets lie close together: their spread, from where one reaches 1 per μm to where all do, is 0.05 eV.", "Up to 10 eV, the mean ε₂, smoothed by 0.1 eV, has peaks of 7.2 at 4.2 eV and 4.3 at 7.3 eV.", "Sunlight (AM1.5G) offers 1.7 mA/cm² above the band gap of 3.03 eV, of which a film 500 nm thick on a mirror, with no reflection at its front, absorbs 1.4. With only the radiative loss of a perfect absorber with that gap, a film's efficiency would be 3.5%.", "If this gap lies between the filled and the empty d levels of Co, HSE06 may overstate it, since in pyrite it sets such levels over 1 eV farther apart than GW does (Zhang and Jiang, 2021, Front. Chem. 9, 747972). The onsets would then be too high, and the index too low."], "on_the_method": {"known_error": "In our test on pyrite, in which so large a shift was set by d levels, this method put the edge of absorption over 1 eV too high."}}, "run_times": {"this_property": ["Our DFT code, HSE06 single point with band energies (20 atoms, 54 k-points, bands at 10 k-points): 4.6 min on 16 vCPUs (AMD EPYC).", "Our DFT code, r²SCAN+U single point with independent-particle optics (20 atoms, 200 k-points, 100-point k-mesh for the optics, 183 bands, k·p interpolation between the k-points): 2.0 min on 4 vCPUs (AMD EPYC).", "Our DFT code, r²SCAN+U single point with independent-particle optics (20 atoms, 200 k-points, 1 k-point for the optics, 67 empty bands): 44 s on 4 vCPUs (AMD EPYC).", "Together these used 84 vCPU-minutes."]}}